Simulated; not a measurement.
{"formula": "Ti2CoAl3", "space_group": "P6_3/mmc", "property": "Bader charges", "method": {"name": "r²SCAN, with Bader's analysis of the density", "program": "our DFT code", "known_error": "In our tests on over 100 crystals, our DFT code's and VASP's mean charges of an element differed by 0.01 e in the median, and by about 0.3 e at most, in perchlorates, where our DFT code's match a calculation with all the electrons."}, "notes": ["A Bader charge is not an oxidation state: in a salt it's usually smaller, and in an alloy it also counts how the atoms share the space.", "Our own script averages the atoms' charges, and gives any maximum of the density on a bond between two like atoms of a non-metal or metalloid to those atoms.", "Electrons between the atoms, as in an electride, count as an atom's unless the density has a maximum there.", "The remaining notes are on the crystal's structure and ground state.", "r²SCAN puts the magnetic metals Cr, Fe and Co too low in energy beside many of their compounds, so one that has been made can seem unstable, most of all where that element is among its competing phases.", "r²SCAN can give a metal moments that are too large, or that the real one lacks, and can choose the wrong order."], "values": {"mean_charges_e": {"Ti": 1.11, "Co": -3.27, "Al": 0.35}, "mean_basin_volumes_Å3": {"Ti": 12.3, "Co": 25.2, "Al": 12.9}}, "structure": {"cell": {"a": 5.096, "c": 7.868}, "sites": [["Ti", "4f", "1/3", "2/3", 0.0633], ["Co", "2a", 0, 0, 0], ["Al", "6h", 0.8334, 0.6668, 0.25]], "relaxed_in": "r²SCAN", "starting_structure": "a calculated one from the Alexandria database"}, "ground_state": {"method": "r²SCAN", "program": "our DFT code", "energy_above_hull_meV_per_atom": 51, "magnetic_order": "ferromagnetic"}, "run_times": {"this_property": ["Our DFT code, r²SCAN single point with Bader charges (12 atoms, 700 k-points, spin-polarised): 29 s on 16 vCPUs (AMD EPYC)."]}}